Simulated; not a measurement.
{"formula": "WH2Br6", "space_group": "C2/c", "property": "band gap", "method": {"name": "HSE06, without phonons or spin–orbit coupling", "program": "dft", "known_error": "In our one test on a magnet of a 4d or 5d metal HSE06's gap was about 2 eV wider than the measured one, and in 44 magnetic insulators of 3d metals it missed by 0.7 eV on average."}, "notes": ["Whether the gap is direct is judged in the zone of the magnetic cell, which is twice as large as the crystal's primitive cell and folds its bands.", "Spin–orbit coupling, which is left out, may change this gap.", "An atomic sphere holds only a third to three quarters of a 4d or 5d ion's spin.", "The remaining notes are on the crystal's structure and ground state.", "The magnetic orders were compared without spin–orbit coupling, which is strong on W, and can change which is lowest.", "r²SCAN+U+rVV10 can choose the wrong magnetic order, or give one to a crystal that really has none."], "caution": "The crystal's structure or ground state is in some doubt; see the notes after the results.", "values": {"band_gap_eV": 1.31, "gap_type": "direct", "least_direct_gap_eV": 1.31, "band_gap_with_spin_orbit_eV": null, "sizes_of_the_largest_moments_within_atomic_spheres_μB": {"W": 1.27}}, "structure": {"cell": {"a": 12.949, "b": 11.391, "c": 6.493, "beta": 95.33}, "sites": [["W", "4e", 0, 0.0942, 0.25], ["H", "8f", 0.1259, 0.4798, 0.4463], ["Br", "8f", 0.1091, 0.0786, 0.6083], ["Br", "8f", 0.1211, 0.2357, 0.1236], ["Br", "8f", 0.1298, 0.4084, 0.6305]], "relaxed_in": "r²SCAN+U+rVV10 (U = 3 eV on W)", "starting_structure": "a calculated one from the Alexandria database"}, "ground_state": {"method": "r²SCAN+U+rVV10", "program": "dft", "energy_above_hull_meV_per_atom": 15, "band_gap_eV": 1.18, "band_gap_with_spin_orbit_eV": 1.16, "magnetic_order": "antiferromagnetic", "kind_of_order_is_decided_in_this_method": false}, "notes_on_the_results": {"notes": ["HSE06 with spin–orbit coupling isn't set up here for magnets. The change that the coupling makes in r²SCAN+U+rVV10 would leave a gap of 1.29 eV, but what it does to this partly filled shell there needn't hold in HSE06.", "The remaining notes are on the crystal's structure and ground state.", "The magnetic order is undecided, since the lowest states are too close to rank with confidence.", "A U works against bonds between atoms of Mo or W, and favours moments in their place. In this crystal, atoms of Mo or W have moments, and their polyhedra share edges or faces. Not all such neighbours really bond. But if these do, their moments, their couplings and the gap may be false, and a form with shorter bonds may be more stable.", "The gap in r²SCAN+U+rVV10 may be too narrow, but a U on Mo or W can also open a gap in a crystal that is really a metal."]}, "run_times": {"this_property": ["HSE06 single point with band energies, 2 runs (36 atoms, 6 k-points, bands at 6 k-points, spin-polarised): 48 to 82 s each on 32 vCPUs (Intel Xeon).", "PBEsol+U single point, 2 runs (36 atoms, 4 k-points, spin-polarised): 15 to 26 s each on 4 vCPUs (Intel Xeon).", "PBEsol+U search for the lowest filling of the orbitals (36 atoms, 4 k-points, spin-polarised, light settings): 1.9 min on 4 vCPUs (Intel Xeon).", "Together these used 80 vCPU-minutes."]}}